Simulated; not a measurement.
{"formula": "ZrF4", "space_group": "Ccce", "property": "electric field gradients and quadrupole couplings", "method": {"name": "r²SCAN+rVV10", "program": "dft", "known_error": "In our tests on 74 crystals, 83 quadrupole couplings of various elements lay typically 10% from the measured ones, and within 25% four times in five, though small ones can be far off."}, "notes": ["The gradients are for atoms at rest. Vzz is the tensor's principal value of largest size. A coupling is the size of eQVzz/h, for the isotope's tabulated quadrupole moment Q (Stone, IAEA, INDC(NDS)-0833, 2021).", "The remaining notes are on the crystal's structure and ground state.", "The gap of a halide in r²SCAN+rVV10 is typically 25 to 35% too narrow, by our tests."], "caution": "Some of these results are doubtful; see the notes after them.", "values": {"sites": {"Zr": {"Vzz_1e21_V_per_m2": 9.79, "asymmetry": 0.16, "Vzz_axis": "along b", "isotope": "91Zr", "quadrupole_coupling_size_MHz": 41.6, "highest_NQR_line_MHz": 12.4}, "F": {"Vzz_1e21_V_per_m2": 6.95, "asymmetry": 0.82}}}, "structure": {"origin_choice": 2, "cell": {"a": 4.972, "b": 9.733, "c": 4.953}, "sites": [["Zr", "4a", 0, 0.25, 0.25], ["F", "16i", 0.1815, 0.1382, 0.5659]], "relaxed_in": "r²SCAN+rVV10", "starting_structure": "a calculated one from the Open Quantum Materials Database"}, "ground_state": {"method": "r²SCAN+rVV10", "program": "dft", "energy_above_hull_meV_per_atom": 78, "magnetic_order": "none"}, "notes_on_the_results": {"notes": ["Where the asymmetry is near 1, Vzz's sign and axis say little.", "The remaining notes are on the crystal's structure and ground state.", "The crystal's relaxation moved far from the starting structure.", "The crystal's relaxation began in space group P2/c with 10 atoms in the primitive cell, and ended within 0.03 Å of the higher symmetry of space group Ccce.", "The crystal lies 78 meV per atom above another structure of this formula, a measured one (COD 2019609) in space group P2_1/c."]}, "run_times": {"this_property": ["r²SCAN+rVV10 single point with electric field gradients (10 atoms, 300 k-points): 23 s on 4 vCPUs (Intel Xeon)."]}}